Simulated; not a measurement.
{"formula": "C18H14O4S3", "space_group": "P2_1", "property": "relaxed structure and formation energy", "method": {"name": "r²SCAN+rVV10", "program": "dft", "known_error": "On molecular and organic crystals with hydrogen in our tests, none with a Hubbard U, it put 14 formation energies 0.1 eV per atom below their measured enthalpies, and made volumes 5% too small, on average. Its competing phases and elements may have used any of our builds. Put on one zero, their energies agreed within 0.13 meV per atom in nine of ten, but about one magnetic run in fifty ended in another state."}, "notes": ["The hull is built from a list of measured and predicted phases of these elements, in the same method. Most of those were relaxed by a learned potential and then loosely by DFT, which in a few left the potential's cell as it was.", "The formation energy leaves out zero-point energy, which matters with so much hydrogen.", "The cohesive energy is relative to free atoms, and not to free molecules.", "An organic compound can lie far above the hull and still keep, since its bonds change only over high barriers.", "The groups are judged by their atoms' distances, and leave out bonds to metals.", "A label such as C1 counts that element's sites, in the structure's order.", "The formation energy is relative to graphite, H₂ molecules, O₂ molecules and orthorhombic S₈.", "Our list of phases has no other structure of this formula, so none was compared.", "In a crystal of molecules, the gap in r²SCAN+rVV10 was typically 35 to 45% narrower than by G₀W₀ in our tests."], "structure": {"cell": {"a": 7.541, "b": 12.386, "c": 9.274, "beta": 111.76}, "sites": [["C", "2a", 0.0116, -0.0075, 0.2708], ["C", "2a", 0.0641, 0.5449, 0.6317], ["C", "2a", 0.0587, 0.5152, 0.8873], ["C", "2a", 0.0755, 0.3987, 0.2564], ["C", "2a", 0.1531, 0.1712, 0.8466], ["C", "2a", 0.2077, 0.619, 0.6975], ["C", "2a", 0.2017, 0.592, 0.9511], ["C", "2a", 0.2147, 0.4755, 0.281], ["C", "2a", 0.2773, 0.6451, 0.8553], ["C", "2a", 0.2698, 0.2971, 0.6811], ["C", "2a", 0.3022, 0.2429, 0.8314], ["C", "2a", 0.3665, 0.3266, 0.2297], ["C", "2a", 0.3838, 0.4349, 0.2678], ["C", "2a", 0.4134, 0.3579, 0.6771], ["C", "2a", 0.4354, 0.7243, 0.9005], ["C", "2a", 0.4411, 1, 0.7108], ["C", "2a", 0.4872, 0.7552, 0.7818], ["C", "2a", 0.4748, 0.2634, 0.9406], ["H", "2a", 0.0006, 0.4727, 0.9619], ["H", "2a", 0.0155, 0.5255, 0.5091], ["H", "2a", 0.0676, 0.9083, 0.7449], ["H", "2a", 0.0249, 0.2181, 0.8331], ["H", "2a", 0.1221, 0.9321, 0.3177], ["H", "2a", 0.1122, 0.1123, 0.752], ["H", "2a", 0.1357, 0.2864, 0.584], ["H", "2a", 0.1989, 0.5592, 0.3071], ["H", "2a", 0.2007, 0.1281, 0.9567], ["H", "2a", 0.2525, 0.611, 0.0735], ["H", "2a", 0.3155, 0.9616, 0.6252], ["H", "2a", 0.4262, 0.4073, 0.5853], ["H", "2a", 0.4176, 0.0061, 0.82], ["H", "2a", 0.4538, 0.0808, 0.6692], ["O", "2a", 0.2243, 0.7665, 0.4952], ["O", "2a", 0.2317, 0.8032, 0.1478], ["O", "2a", 0.3755, 0.9577, 0.0628], ["O", "2a", 0.4574, 0.6164, 0.5576], ["S", "2a", 0.1482, 0.2758, 0.217], ["S", "2a", 0.3412, 0.689, 0.6073], ["S", "2a", 0.4001, 0.8538, 0.1392]], "relaxed_in": "r²SCAN+rVV10", "before_relaxation": {"source": "a measured one from the Crystallography Open Database", "space_group": "P2_1", "cell": {"a": 7.603, "b": 12.87, "c": 9.43, "beta": 110.79}, "sites": [["C", "2a", 0.0067, 0, 0.266], ["C", "2a", 0.062, 0.5517, 0.637], ["C", "2a", 0.0628, 0.52, 0.8877], ["C", "2a", 0.0916, 0.3956, 0.2613], ["C", "2a", 0.1624, 0.1728, 0.8602], ["C", "2a", 0.2029, 0.6237, 0.6988], ["C", "2a", 0.2044, 0.5934, 0.9488], ["C", "2a", 0.2269, 0.4685, 0.2891], ["C", "2a", 0.2748, 0.6462, 0.8523], ["C", "2a", 0.2801, 0.298, 0.6996], ["C", "2a", 0.311, 0.2419, 0.8446], ["C", "2a", 0.381, 0.3277, 0.2379], ["C", "2a", 0.3973, 0.43, 0.2783], ["C", "2a", 0.4199, 0.3578, 0.6975], ["C", "2a", 0.43, 0.7243, 0.8942], ["C", "2a", 0.4296, 0.9942, 0.6943], ["C", "2a", 0.4743, 0.7573, 0.7756], ["C", "2a", 0.479, 0.2623, 0.9496], ["H", "2a", 0.0145, 0.4841, 0.9513], ["H", "2a", 0.015, 0.5385, 0.5333], ["H", "2a", 0.0275, 0.9082, 0.7358], ["H", "2a", 0.058, 0.214, 0.862], ["H", "2a", 0.1014, 0.9509, 0.3046], ["H", "2a", 0.1209, 0.1257, 0.7758], ["H", "2a", 0.1695, 0.2913, 0.6161], ["H", "2a", 0.2107, 0.5371, 0.313], ["H", "2a", 0.2122, 0.134, 0.9529], ["H", "2a", 0.2508, 0.6067, 0.0525], ["H", "2a", 0.3202, 0.9531, 0.6427], ["H", "2a", 0.4213, 0.397, 0.6151], ["H", "2a", 0.4249, 0.0175, 0.7896], ["H", "2a", 0.4326, 0.0533, 0.633], ["O", "2a", 0.2038, 0.7727, 0.5061], ["O", "2a", 0.2335, 0.8057, 0.139], ["O", "2a", 0.3747, 0.9489, 0.0472], ["O", "2a", 0.4334, 0.6313, 0.5462], ["S", "2a", 0.1631, 0.2784, 0.2203], ["S", "2a", 0.3243, 0.6969, 0.6052], ["S", "2a", 0.3976, 0.8518, 0.126]]}}, "values": {"formation_energy_eV_per_atom": -0.101, "energy_above_hull_meV_per_atom": 277, "cohesive_energy_eV_per_atom": 5.03, "band_gap_eV": 2.63, "gap_is_direct": true, "least_direct_gap_eV": 2.63, "density_g_per_cm3": 1.61, "volume_Å3_per_atom": 10.31, "magnetic_order": "none", "covalent_groups_of_non_metals_per_formula_unit": {"C18H14O4S3": 1}, "dimensions_of_bonding": 0, "is_polar": true, "nearest_neighbours_Å": {"C–H": 1.08, "C–C": 1.33, "O–S": 1.45, "C–S": 1.7}, "neighbours": {"C1, C2, C3, C7, C8 and C10": "1 H at 1.08 Å and 2 C at 1.33 to 1.48 Å (C–C–C 113 to 121°)", "C4 and C14": "1 H at 1.08 Å, 1 C at 1.33 to 1.37 Å and 1 S at 1.70 to 1.76 Å (C–C–S 109 to 112°)", "C5 and C16": "3 H at 1.09 Å and 1 C at 1.48 to 1.50 Å", "C6, C12, C17 and C18": "2 C at 1.34 to 1.46 Å (123 to 134° apart) and 1 S at 1.73 to 1.79 Å", "C9, C11, C13 and C15": "3 C at 1.34 to 1.50 Å", "H1, H2, H3, H4, H5, H6, H7, H8, H9, H10, H11, H12, H13 and H14": "1 C at 1.08 to 1.09 Å", "O1, O2, O3 and O4": "1 S at 1.45 Å", "S1": "2 C at 1.70 and 1.73 Å (92° apart)", "S2 and S3": "2 O at 1.45 Å (117 to 118° apart) and 2 C at 1.76 to 1.79 Å"}, "lowest_mixture_of_other_formulas": [{"formula": "C", "share_of_atoms": 0.423}, {"formula": "H2O", "space_group": "R-3", "share_of_atoms": 0.308, "formation_energy_eV_per_atom": -1.067, "structure_is_from": "the Materials Project"}, {"formula": "CH4", "space_group": "I-43m", "share_of_atoms": 0.192, "formation_energy_eV_per_atom": -0.258, "structure_is_from": "the Materials Project"}, {"formula": "S", "share_of_atoms": 0.077}], "energy_above_that_mixture_meV_per_atom": 277}, "measured": ["Measured at an unlisted temperature: a = 7.603 Å, b = 12.870 Å, c = 9.430 Å and β = 110.79° (Li et al., Organic letters, 2008; COD 1504829). The relaxed volume is 6.7% smaller. In the measured cell, the relaxed fractional coordinates put every atom but H within 0.25 Å of its measured place, and every H within 0.50 Å. A measured place of H is often rough, above all where it was found with X-rays, which hardly see H and put it too near the atom that it is bonded to."], "notes_on_the_results": {"notes": ["DFT reaches this structure both by itself and after a learned potential has taken the relaxation's first steps. No distortion of lower symmetry was looked for, except any that an order of spins or orbitals brings, so the crystal may be unstable against one.", "Its volume ends 7% smaller than in the measured structure from which it began. The calculation leaves out thermal and zero-point expansion.", "The strongest bonds, judged by their lengths, form separate C₁₈H₁₄O₄S₃ groups, and the shortest contact between those is H–O at 2.27 Å. Between atoms other than H it is C–O at 3.08 Å.", "No moments survive from a start with parallel spins.", "The band gap is direct, at the zone-boundary point k = (0.5, 0, 0). The conduction bands are as low at the zone-boundary point k = (0.5, 0, −0.5), to within 0.01 eV. Here k is in the reciprocal axes of the conventional cell."]}, "run_times": {"relaxation_and_ground_state": ["The learned potential PET-MAD, first guess at the structure, which DFT may not use (78 atoms): 85 s on 4 vCPUs (AMD EPYC).", "r²SCAN+rVV10 single point, 2 runs (78 atoms, 12 k-points, spin-polarised): 36 to 41 s each on 16 vCPUs (Intel Xeon).", "r²SCAN+rVV10 relaxation, 3 runs (78 atoms): from 43 s (8 k-points, 12 steps) to 2.6 min (12 k-points, 13 steps) on 16 vCPUs (Intel Xeon), summing to 4.2 min.", "r²SCAN+rVV10 single point with band energies, 2 runs (78 atoms, 12 k-points): 33 s (bands at 31 k-points) and 88 s (bands at 63 k-points) on 16 vCPUs (Intel Xeon).", "Together these used 2.1 vCPU-hours."]}}